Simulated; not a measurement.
{"formula": "YNb2Fe9", "space_group": "R-3m", "property": "electric field gradients and quadrupole couplings", "method": {"name": "r²SCAN", "program": "dft", "known_error": "In our tests on 74 crystals, none a known magnet or with a U, 83 quadrupole couplings lay typically 10% from the measured ones, but small ones can be far off, and in four salts with nearly degenerate d orbitals Fe's Mössbauer splittings were mostly 1.6 to 3 times too large."}, "notes": ["The gradients are for atoms at rest. Vzz is the tensor's principal value of largest size. A coupling is the size of eQVzz/h, for the isotope's tabulated quadrupole moment Q (Stone, IAEA, INDC(NDS)-0833, 2021). A site's number counts its element's sites in the structure's order.", "At Y, Fe1, Fe2 and Fe3, a coarser mesh of k-points may change the gradient by up to a quarter, or by 0.04 × 10²¹ V/m² where it is small.", "The gradients are those of the magnetic state, whose order, uneven filling of the orbitals or slight distortion can give a site a gradient or an asymmetry that the structure's symmetry forbids. Where it makes a site's atoms differ, the largest is given. An NQR line leaves out the hyperfine field of that order, which would split it.", "The remaining notes are on the crystal's structure and ground state.", "r²SCAN puts the magnetic metals Cr, Fe and Co too low in energy beside many of their compounds, so one that has been made can seem unstable, most of all where that element is among its competing phases.", "r²SCAN can give a metal moments that are too large, or that the real one lacks, and can choose the wrong order."], "values": {"sites": {"Y": {"Vzz_1e21_V_per_m2": 4.34, "asymmetry": 0.0}, "Nb": {"Vzz_1e21_V_per_m2": 1.17, "asymmetry": 0.0, "Vzz_axis": "along c", "isotope": "93Nb", "quadrupole_coupling_size_MHz": 9.07, "highest_NQR_line_MHz": 1.51}, "Fe1": {"Vzz_1e21_V_per_m2": -5.94, "asymmetry": 0.0}, "Fe2": {"Vzz_1e21_V_per_m2": -6.31, "asymmetry": 0.0}, "Fe3": {"Vzz_1e21_V_per_m2": -5.11, "asymmetry": 0.74}}}, "structure": {"cell": {"a": 4.954, "c": 23.734}, "sites": [["Y", "3a", 0, 0, 0], ["Nb", "6c", 0, 0, 0.1443], ["Fe", "3b", 0, 0, 0.5], ["Fe", "6c", 0, 0, 0.3332], ["Fe", "18h", 0.1655, 0.8345, 0.2477]], "relaxed_in": "r²SCAN", "starting_structure": "a calculated one from the Alexandria database"}, "ground_state": {"method": "r²SCAN", "program": "dft", "energy_above_hull_meV_per_atom": 7, "magnetic_order": "ferrimagnetic"}, "notes_on_the_results": {"notes": ["By Löwdin's projections, Nb's d orbitals hold 4.34 electrons, and dxy + dx²−y² − (dxz + dyz)/2 − dz² is −0.02, with z along the axis of Vzz. These counts move charge from anions to cations, so they compare only between sites with like neighbours, and to about 0.03 electron. A positive imbalance makes Vzz more positive, but uneven p orbitals, which aren't counted, often outweigh it."]}, "run_times": {"this_property": ["r²SCAN single point with electric field gradients, 2 runs (12 atoms, spin-polarised): 24 s (500 k-points) and 52 s (1,323 k-points) on 16 vCPUs (AMD EPYC).", "r²SCAN single point (12 atoms, 500 k-points, spin-polarised): 22 s on 16 vCPUs (AMD EPYC).", "Together these used 26 vCPU-minutes."]}}